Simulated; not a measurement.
{"formula": "CaBiO2F", "space_group": "P2_1/m", "property": "relaxed structure and formation energy", "method": {"name": "r²SCAN", "program": "dft", "known_error": "On oxides and halides in our tests, it missed measured formation enthalpies by 0.07 eV per atom and volumes by 1% on average. Its competing phases and elements may have used one too. Put on one zero, their energies agreed within 0.13 meV per atom in nine of ten, but about one magnetic run in fifty ended in another state."}, "notes": ["The values with spin–orbit coupling rest on a further run, with no atom moved. All the others leave it out. In our tests on four compounds of Pb, formation energies lay 0.12 eV per atom below measured enthalpies on average without the coupling, and 0.03 below with it.", "The hull is built from a list of measured and predicted phases of these elements, in the same method. Most of those were relaxed by a learned potential and then loosely by DFT, which in a few left the potential's cell as it was.", "Without spin–orbit coupling, which lowers free atoms of Tl, Pb, Bi and Po, the cohesive energy is too high.", "A label such as O1 counts that element's sites, in the structure's order.", "The formation energy is relative to fcc Ca, rhombohedral Bi, O₂ molecules and F₂ molecules.", "Our list of phases has no other structure of this formula, so none was compared.", "With spin–orbit coupling a gap in r²SCAN is usually too narrow, so it needn't be nearer the real one than the gap without."], "structure": {"cell": {"a": 6.124, "b": 3.955, "c": 7.905, "beta": 118.42}, "sites": [["Ca", "2e", 0.2131, 0.25, 0.4583], ["Bi", "2e", 0.2148, 0.25, 0.9563], ["O", "2e", 0.9637, 0.25, 0.0864], ["O", "2e", 1.0362, 0.25, 0.6611], ["F", "2e", 0.5271, 0.25, 0.3781]], "relaxed_in": "r²SCAN", "before_relaxation": {"source": "a calculated one from the Open Quantum Materials Database", "space_group": "P2_1/m", "cell": {"a": 5.66, "b": 4.027, "c": 7.587, "beta": 106.86}, "sites": [["Ca", "2e", 0.2099, 0.25, 0.4357], ["Bi", "2e", 0.2099, 0.25, 0.9157], ["O", "2e", 0.9631, 0.25, 0.095], ["O", "2e", 0.9929, 0.25, 0.6479], ["F", "2e", 0.5597, 0.25, 0.3557]]}}, "values": {"formation_energy_eV_per_atom": -2.535, "energy_above_hull_meV_per_atom": 51, "cohesive_energy_eV_per_atom": 4.72, "band_gap_eV": 2.97, "gap_is_direct": false, "least_direct_gap_eV": 3.49, "density_g_per_cm3": 5.92, "volume_Å3_per_atom": 16.84, "magnetic_order": "none", "formation_energy_with_spin_orbit_eV_per_atom": -2.458, "band_gap_with_spin_orbit_eV": 2.84, "least_direct_gap_with_spin_orbit_eV": 3.32, "dimensions_of_bonding": 3, "is_polar": false, "nearest_neighbours_Å": {"Bi–O": 2.05, "Ca–F": 2.29}, "neighbours": {"Ca": "3 F (1 at 2.29 and 2 at 2.48 Å) and 4 O (1 at 2.32, 2 at 2.40 and 1 at 2.59 Å)", "Bi": "4 O (1 at 2.05, 2 at 2.21 and 1 at 2.22 Å) [BiO₄, all to one side, with angles of 71, 82, 115 and 127°]", "O1": "3 Bi (2 at 2.21 and 1 at 2.22 Å) and 1 Ca at 2.59 Å", "O2": "1 Bi at 2.05 Å and 3 Ca (1 at 2.32 and 2 at 2.40 Å)", "F": "3 Ca (1 at 2.29 and 2 at 2.48 Å)"}, "shortest_distances_of_other_pairs_Å": {"Ca–Ca": 3.58, "Bi–Bi": 3.61, "Ca–Bi": 3.65}, "lowest_mixture_of_other_formulas": [{"formula": "CaBi2O4", "space_group": "C2/c", "share_of_atoms": 0.7, "formation_energy_eV_per_atom": -1.875, "structure_is_from": "the Materials Project"}, {"formula": "CaF2", "space_group": "Fm-3m", "share_of_atoms": 0.3, "formation_energy_eV_per_atom": -4.245, "structure_is_from": "the Materials Project"}], "energy_above_that_mixture_meV_per_atom": 51}, "notes_on_the_results": {"notes": ["DFT reaches this structure both by itself and after a learned potential has taken the relaxation's first steps. No distortion of lower symmetry was looked for, except any that an order of spins or orbitals brings, so the crystal may be unstable against one.", "Through its 4 O and 3 F, Ca shares edges with 6 Ca and 2 Bi, and corners with 2 Bi. Through its 4 O, Bi shares edges with 2 Ca and 2 Bi, and corners with 2 Ca and 2 Bi (Bi–O–Bi 127°).", "No moments survive from a start with parallel spins.", "The band gap is indirect, from Γ to a point near k = (0.5, 0.38, −0.47). The least direct gap lies at Γ. Here k is in the reciprocal axes of the conventional cell.", "Without spin–orbit coupling, a wide gap in r²SCAN of an oxide of Bi is typically within about 10% of the measured edge of absorption."]}, "run_times": {"relaxation_and_ground_state": ["The learned potential PET-MAD, first guess at the structure, which DFT may not use (10 atoms): 22 s on 4 vCPUs (AMD EPYC).", "r²SCAN single point, 4 runs (10 atoms): from 7 s (36 k-points) to 18 s (240 k-points) on 4 vCPUs (AMD EPYC), summing to 56 s.", "r²SCAN relaxation, 3 runs (10 atoms): from 9 s (36 k-points, 2 steps) to 18 s (60 k-points, 7 steps) on 4 vCPUs (AMD EPYC), summing to 41 s.", "r²SCAN single point with band energies (10 atoms, 48 k-points, bands at 135 k-points): 12 s on 16 vCPUs (AMD EPYC).", "r²SCAN single point with band energies, 2 runs (10 atoms, 48 k-points): 11 s (bands at 30 k-points) and 14 s (bands at 50 k-points) on 4 vCPUs (AMD EPYC).", "r²SCAN+SOC single point with band energies, 2 runs (10 atoms, 36 k-points): 11 s (bands at 14 k-points) and 16 s (with a search for the band edges over many further k-points) on 16 vCPUs (AMD EPYC).", "Together these used 20 vCPU-minutes."]}}